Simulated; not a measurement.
{"layers_of": "CH3O", "formula": "CH3O", "series": "Only the coverage changes.", "face": "Ru(0001)", "about": "Part of a network of reactions for the thermal atomic layer deposition of Ru on itself. The slab was cut from the crystal at rev-vdW-DF2's lattice (a = 2.711, c = 4.276 Å), and is 6.4 Å thick, with its lowest 50% of atoms held. In rev-vdW-DF2's tests of this slab with Cl, CO and an adatom, a finer k-mesh than the energies' moved an energy of adsorption by up to 0.01 eV (0.5%), a wider cell (where the site was the same) by 0.01 eV (0.6%), and more held layers by 0.07 eV (3.3%), where the percentages are of those energies' mean size.", "method": "Plane-wave PAW DFT in our DFT code. rev-vdW-DF2 made the structures and vibrations, from starts that learned potentials proposed, and r²SCAN+rVV10, optB88-vdW and RPBE are single points on those structures. optB88-vdW is close kin to rev-vdW-DF2, so their agreement shows little. RPBE has no dispersion, so it binds large fragments too weakly, to the slab and to each other. A star marks what is adsorbed. Energies are electronic, with no zero-point energy unless they say so. PET-MAD ran with D3 dispersion. The slab is Ru64, with its lowest 32 atoms held, in a cell of 1.02 nm² by 25 Å, with a dipole correction. Its k-mesh is 2×2 shifted for structures and 3×3 shifted for energies, which are extrapolated from a Gaussian smearing of 0.2 eV. Each energy had a search for lower electronic states. rev-vdW-DF2's also tested for a magnet, and the other methods have spin only where it found one. Each layer is the lowest that was found with every copy whole and touching the slab, and with no atom of the slab over about 1.8 Å from its site. It has to repeat with the cell, so an order that doesn't fit is missed. Copies may not come within bonding distance, of about 1.25 single bonds, except by metal, Si or B atoms, or as bare P. Nothing here tests a layer against breaking up, or against a compound of the film.", "known_errors": ["Against 9 binding energies of H, O and small molecules on Ru, Rh and Ir, derived from measurements, the mean absolute error was 0.33 eV (29% of the mean size) in rev-vdW-DF2, 0.49 (43%) in r²SCAN+rVV10, 0.33 (29%) in optB88-vdW and 0.29 (25%) in RPBE. In rev-vdW-DF2, all of them were too strong. RPBE's error is mostly that of NH₃ and two alkanes, which it binds too weakly or not at all. In rev-vdW-DF2, 7 differences between them of over 0.2 eV (0.61 on average) were 25% off, and 100% had the right sign. So rev-vdW-DF2 missed our pass mark (0.2 eV and 25%, with differences under 50% off and 85% right in sign). Trends between faces are barely tested. No measured case had a halogen, a precursor or a large ligand, or was on Mo or a compound.", "Against the 7 densest layers seen in vacuum on Ru and Rh, the mean absolute error was 0.10 of a layer (17% of the mean size) in rev-vdW-DF2, 0.14 (23%) in r²SCAN+rVV10, 0.10 (17%) in optB88-vdW and 0.08 (14%) in RPBE. Ours end where one more molecule binds by under 30 kT, partly at assumed temperatures, and Cl's and Br's were 56% and 31% too dense in rev-vdW-DF2, though slow sticking may limit the measured ones. Against 2 measured falls of binding with coverage on Ru, the mean absolute error was 0.18 eV (41% of the mean size) in rev-vdW-DF2, 0.15 (34%) in r²SCAN+rVV10, 0.18 (40%) in optB88-vdW and 0.07 (16%) in RPBE. So rev-vdW-DF2 met our pass mark (20% in the layers, and 0.2 eV and 50% in the falls). No measured case was of a large ligand, or on Mo or a compound.", "For 42 random fragments and faces, a search twice as long from another seed differed by 0.010 eV a copy on average over 216 counts (4% of their mean change with coverage), and 0.24 at worst, where no atom of the slab had moved by over 0.8 Å. Where one had, it was 0.037 eV a copy on average over 69 counts (11% of their mean change with coverage), and 0.23 at worst.", "In 54 random cases with no spin in the narrower cells, VASP's r²SCAN+rVV10 gave the changes in a copy's mean energy with coverage within 0.011 eV of this program's on average (2.4% of their mean size), and 0.05 eV at worst."], "search": "At each count the learned potential PET-MAD began 64 to 96 relaxations, of ordered and random arrangements and of changes to the lowest. Another learned potential also ranked the lowest, with short anneals. DFT relaxed up to 4 of each count, and a lower one may exist.", "reaction": "CH4(g) + H2O(g) → CH3O* + 1.5 H2(g)", "how_to_read": "A further copy's energy is the mean for those added since the row before. Structures have z from the clean slab's highest atom, and leave out H. Distances between copies leave out H. Only the last listed copy vibrates, with everything else still, and it needn't be a typical one.", "clean_face_in_rev-vdW-DF2": {"sides_Å": [[10.84, 0.0], [-5.42, 9.39]], "repeats_of_its_smallest_cell": 16, "work_function_eV": 5.3, "highest_atoms_Å": "Ru 0.01 1.56 -2.06; Ru -1.35 3.91 -2.06; Ru -2.70 6.26 -2.06; Ru -4.06 8.60 -2.06; Ru 2.72 1.56 -2.06; Ru 1.36 3.91 -2.06; Ru 0.01 6.26 -2.06; Ru -1.35 8.60 -2.06; Ru 5.43 1.56 -2.06; Ru 4.07 3.91 -2.06; Ru 2.72 6.26 -2.06; Ru 1.36 8.60 -2.06; Ru 8.14 1.56 -2.06; Ru 6.78 3.91 -2.06; Ru 5.43 6.26 -2.06; Ru 4.07 8.60 -2.06; Ru 1.36 0.78 0.00; Ru 0.00 3.13 0.00; Ru -1.35 5.48 0.00; Ru -2.71 7.82 0.00; Ru 4.07 0.78 0.00; Ru 2.71 3.13 0.00; Ru 1.36 5.48 0.00; Ru 0.00 7.82 0.00; Ru 6.78 0.78 0.00; Ru 5.42 3.13 0.00; Ru 4.07 5.48 0.00; Ru 2.71 7.82 0.00; Ru 9.49 0.78 0.00; Ru 8.13 3.13 0.00; Ru 6.78 5.48 0.00; Ru 5.42 7.82 0.00"}, "layers": [{"copies": 1, "per_nm²": 1.0, "each_further_copy_eV": {"rev-vdW-DF2": 0.34, "r²SCAN+rVV10": 0.32, "optB88-vdW": 0.28, "RPBE": 1.18, "range": "0.90 eV, 170% of their mean size (0.06 eV without RPBE)", "signs": "agree"}, "in_rev-vdW-DF2": {"copies_by_their_bonds": {"O to 3 Ru": 1}, "bonds_to_the_slab_Å": {"O–Ru": "2.15 to 2.16"}, "mean_bader_charge_e": -0.46, "work_function_eV": 4.7, "largest_move_of_a_slab_atom_Å": 0.05, "the_last_copy's_wavenumbers_cm-1": "88 90 147 292 310 310 966 1121 1122 1401 1425 1426 2928 3015 3016", "structure_Å": "C -1.34 3.90 2.94; O -1.35 3.91 1.50"}}, {"copies": 2, "per_nm²": 2.0, "each_further_copy_eV": {"rev-vdW-DF2": 0.41, "r²SCAN+rVV10": 0.42, "optB88-vdW": 0.33, "RPBE": 1.21, "range": "0.88 eV, 149% of their mean size (0.09 eV without RPBE)", "signs": "agree"}, "mean_of_all_copies_eV": {"rev-vdW-DF2": 0.37, "r²SCAN+rVV10": 0.37, "optB88-vdW": 0.31, "RPBE": 1.19}, "in_rev-vdW-DF2": {"copies_by_their_bonds": {"O to 3 Ru": 2}, "bonds_to_the_slab_Å": {"O–Ru": "2.16 to 2.18"}, "to_the_nearest_other_copy_Å": "4.70", "mean_bader_charge_e": -0.49, "work_function_eV": 4.25, "largest_move_of_a_slab_atom_Å": 0.05, "the_last_copy's_wavenumbers_cm-1": "87 89 161 288 291 310 996 1124 1124 1400 1428 1429 2913 2994 3000", "structure_Å": "C 8.16 4.71 2.97; O 8.14 4.70 1.54; C 4.10 2.36 2.97; O 4.07 2.35 1.54"}}, {"copies": 4, "per_nm²": 3.9, "each_further_copy_eV": {"rev-vdW-DF2": 0.54, "r²SCAN+rVV10": 0.52, "optB88-vdW": 0.45, "RPBE": 1.4, "range": "0.95 eV, 131% of their mean size (0.09 eV without RPBE)", "signs": "agree"}, "mean_of_all_copies_eV": {"rev-vdW-DF2": 0.45, "r²SCAN+rVV10": 0.45, "optB88-vdW": 0.38, "RPBE": 1.3}, "in_rev-vdW-DF2": {"copies_by_their_bonds": {"O to 3 Ru": 4}, "bonds_to_the_slab_Å": {"O–Ru": "2.14 to 2.26"}, "to_the_nearest_other_copy_Å": "3.36 to 4.18", "mean_bader_charge_e": -0.51, "work_function_eV": 3.54, "largest_move_of_a_slab_atom_Å": 0.06, "the_last_copy's_wavenumbers_cm-1": "80 102 188 259 289 314 1005 1120 1123 1398 1424 1431 2895 2967 2975", "structure_Å": "C -1.43 2.36 2.97; O -1.37 2.35 1.55; C -1.31 6.92 2.97; O -1.35 7.02 1.55; C 2.72 1.39 2.96; O 2.71 1.46 1.54; C 2.72 4.98 2.97; O 2.71 4.82 1.56"}}, {"copies": 6, "per_nm²": 5.9, "each_further_copy_eV": {"rev-vdW-DF2": 0.7, "r²SCAN+rVV10": 0.66, "optB88-vdW": 0.59, "RPBE": 1.66, "range": "1.07 eV, 119% of their mean size (0.11 eV without RPBE)", "signs": "agree"}, "mean_of_all_copies_eV": {"rev-vdW-DF2": 0.54, "r²SCAN+rVV10": 0.52, "optB88-vdW": 0.45, "RPBE": 1.42}, "in_rev-vdW-DF2": {"copies_by_their_bonds": {"O to 3 Ru": 5, "O to 1 Ru": 1}, "bonds_to_the_slab_Å": {"O–Ru": "2.00 to 2.24"}, "to_the_nearest_other_copy_Å": "3.13 to 4.04", "mean_bader_charge_e": -0.51, "work_function_eV": 3.33, "largest_move_of_a_slab_atom_Å": 0.1, "the_last_copy_is_bonded": "O to 3 Ru", "the_last_copy's_wavenumbers_cm-1": "107 125 208 272 291 315 1008 1115 1123 1386 1427 1430 2899 2965 2992", "structure_Å": "C 1.81 8.21 2.90; O 2.84 7.77 2.05; C -1.53 4.07 2.96; O -1.39 3.93 1.55; C -1.60 8.77 2.97; O -1.42 8.66 1.56; C -0.11 0.29 2.97; O -0.01 0.13 1.57; C 5.55 6.21 2.91; O 5.50 6.22 1.48; C 2.55 4.52 2.98; O 2.61 4.63 1.57"}}, {"copies": 7, "per_nm²": 6.9, "each_further_copy_eV": {"rev-vdW-DF2": 0.7, "r²SCAN+rVV10": 0.7, "optB88-vdW": 0.57, "RPBE": 1.64, "range": "1.07 eV, 119% of their mean size (0.13 eV without RPBE)", "signs": "agree"}, "mean_of_all_copies_eV": {"rev-vdW-DF2": 0.56, "r²SCAN+rVV10": 0.54, "optB88-vdW": 0.46, "RPBE": 1.45}, "in_rev-vdW-DF2": {"copies_by_their_bonds": {"O to 3 Ru": 6, "O to 1 Ru": 1}, "bonds_to_the_slab_Å": {"O–Ru": "2.00 to 2.35"}, "to_the_nearest_other_copy_Å": "3.09 to 3.48", "mean_bader_charge_e": -0.52, "work_function_eV": 3.22, "largest_move_of_a_slab_atom_Å": 0.08, "the_last_copy_is_bonded": "O to 3 Ru", "the_last_copy's_wavenumbers_cm-1": "130 142 233 261 277 327 1007 1118 1121 1379 1421 1438 2893 2958 2989", "structure_Å": "C 3.14 0.62 2.91; O 4.22 0.86 2.06; C 10.56 -0.05 2.98; O 10.78 -0.01 1.58; C 0.18 4.21 2.97; O 0.12 4.57 1.61; C 1.20 8.16 2.96; O 1.33 8.43 1.57; C 4.04 4.14 2.96; O 4.00 3.99 1.55; C -2.77 6.24 2.99; O -2.77 6.30 1.57; C 6.95 2.25 2.96; O 6.88 2.36 1.55"}}, {"copies": 8, "per_nm²": 7.9, "each_further_copy_eV": {"rev-vdW-DF2": 0.92, "r²SCAN+rVV10": 0.81, "optB88-vdW": 0.82, "RPBE": 2.37, "range": "1.56 eV, 127% of their mean size (0.11 eV without RPBE)", "signs": "agree"}, "mean_of_all_copies_eV": {"rev-vdW-DF2": 0.61, "r²SCAN+rVV10": 0.58, "optB88-vdW": 0.51, "RPBE": 1.56}, "in_rev-vdW-DF2": {"copies_by_their_bonds": {"O to 3 Ru": 5, "O to 1 Ru": 3}, "bonds_to_the_slab_Å": {"O–Ru": "2.00 to 2.29"}, "to_the_nearest_other_copy_Å": "3.08 to 3.36", "mean_bader_charge_e": -0.5, "work_function_eV": 3.5, "largest_move_of_a_slab_atom_Å": 0.08, "the_last_copy_is_bonded": "O to 3 Ru", "the_last_copy's_wavenumbers_cm-1": "152 211 261 291 325 331 969 1113 1119 1373 1424 1448 2944 3025 3056", "structure_Å": "C -1.74 7.11 2.99; O -1.47 7.04 1.59; C 0.02 -0.25 2.96; O 0.01 -0.12 1.54; C 2.88 1.59 2.90; O 2.82 1.54 1.47; C 1.57 7.78 2.83; O 2.73 7.88 2.05; C -0.34 4.01 2.90; O 0.05 2.97 2.05; C 6.33 4.38 2.55; O 5.54 3.37 2.05; C 3.03 4.91 2.96; O 2.76 4.80 1.56; C 8.00 1.54 2.94; O 8.06 1.59 1.51"}}, {"copies": 9, "per_nm²": 8.8, "each_further_copy_eV": {"rev-vdW-DF2": 1.6, "r²SCAN+rVV10": 1.5, "optB88-vdW": 1.46, "RPBE": 2.9, "range": "1.44 eV, 77% of their mean size (0.14 eV without RPBE)", "signs": "agree"}, "mean_of_all_copies_eV": {"rev-vdW-DF2": 0.72, "r²SCAN+rVV10": 0.68, "optB88-vdW": 0.61, "RPBE": 1.71}, "in_rev-vdW-DF2": {"copies_by_their_bonds": {"O to 3 Ru": 5, "O to 2 Ru": 2, "O to 1 Ru": 2}, "bonds_to_the_slab_Å": {"O–Ru": "1.98 to 2.36"}, "to_the_nearest_other_copy_Å": "2.90 to 3.09", "mean_bader_charge_e": -0.51, "work_function_eV": 3.33, "largest_move_of_a_slab_atom_Å": 0.12, "the_last_copy_is_bonded": "O to 3 Ru", "the_last_copy's_wavenumbers_cm-1": "163 209 273 283 321 332 999 1113 1114 1388 1419 1439 2929 3001 3013", "structure_Å": "C 0.68 3.84 2.95; O 0.31 4.40 1.71; C 3.07 0.56 2.87; O 4.15 0.72 2.00; C 3.03 6.46 2.91; O 3.73 6.86 1.75; C 7.58 2.63 2.93; O 7.04 2.44 1.62; C -0.23 0.15 2.99; O -0.04 0.09 1.59; C 4.41 3.51 2.89; O 4.08 3.78 1.53; C 6.56 6.40 2.95; O 6.83 5.37 2.03; C 1.27 8.97 2.82; O 1.33 8.68 1.42; C -1.17 6.68 2.94; O -1.39 6.96 1.57"}}, {"copies": 10, "per_nm²": 9.8, "each_further_copy_eV": {"rev-vdW-DF2": 2.0, "r²SCAN+rVV10": 1.82, "optB88-vdW": 1.94, "RPBE": 3.7, "range": "1.88 eV, 79% of their mean size (0.18 eV without RPBE)", "signs": "agree"}, "mean_of_all_copies_eV": {"rev-vdW-DF2": 0.84, "r²SCAN+rVV10": 0.79, "optB88-vdW": 0.75, "RPBE": 1.91}, "in_rev-vdW-DF2": {"copies_by_their_bonds": {"O to 3 Ru": 6, "O to 1 Ru": 4}, "bonds_to_the_slab_Å": {"O–Ru": "2.00 to 2.29"}, "to_the_nearest_other_copy_Å": "2.95 to 3.06", "mean_bader_charge_e": -0.49, "work_function_eV": 3.36, "largest_move_of_a_slab_atom_Å": 0.14, "the_last_copy_is_bonded": "O to 3 Ru", "the_last_copy's_wavenumbers_cm-1": "229 250 300 323 368 489 962 1110 1123 1375 1443 1483 2965 3044 3072", "structure_Å": "C 6.78 6.76 2.79; O 6.78 5.58 2.03; C -0.40 0.75 2.94; O -1.47 0.80 2.05; C 1.36 4.16 2.75; O 1.35 5.36 2.03; C -1.06 6.97 3.01; O -1.32 7.05 1.60; C 6.79 2.22 3.03; O 6.78 2.36 1.61; C -1.66 3.95 2.83; O -1.37 3.92 1.42; C 3.10 0.77 2.94; O 4.18 0.80 2.05; C 4.39 3.93 2.84; O 4.08 3.91 1.43; C 1.36 8.67 2.68; O 1.36 8.62 1.24; C 3.77 6.96 3.01; O 4.03 7.04 1.60"}}, {"copies": 11, "per_nm²": 10.8, "each_further_copy_eV": {"rev-vdW-DF2": 2.85, "r²SCAN+rVV10": 2.77, "optB88-vdW": 2.77, "RPBE": 4.22, "range": "1.45 eV, 46% of their mean size (0.08 eV without RPBE)", "signs": "agree"}, "mean_of_all_copies_eV": {"rev-vdW-DF2": 1.03, "r²SCAN+rVV10": 0.97, "optB88-vdW": 0.93, "RPBE": 2.12}, "in_rev-vdW-DF2": {"copies_by_their_bonds": {"O to 3 Ru": 6, "O to 1 Ru": 5}, "bonds_to_the_slab_Å": {"O–Ru": "1.97 to 2.26"}, "to_the_nearest_other_copy_Å": "2.74 to 2.99", "mean_bader_charge_e": -0.49, "work_function_eV": 3.43, "largest_move_of_a_slab_atom_Å": 0.16, "the_last_copy_is_bonded": "O to 1 Ru", "the_last_copy's_wavenumbers_cm-1": "151 213 264 320 366 396 1036 1107 1119 1401 1440 1468 2800 2882 2972", "structure_Å": "C -2.38 4.89 2.53; O -1.29 5.52 1.95; C 5.52 0.25 2.97; O 5.41 0.03 1.56; C 5.22 6.70 2.80; O 5.38 6.26 1.45; C 0.24 0.15 3.01; O -0.01 -0.01 1.61; C 2.83 1.64 2.66; O 2.71 1.56 1.24; C 1.30 7.01 2.65; O 2.40 7.65 2.05; C -0.02 3.52 3.35; O 0.11 2.94 2.09; C 6.00 3.46 3.22; O 5.36 3.09 2.04; C 2.98 4.66 2.97; O 2.73 4.67 1.56; C 8.40 1.18 2.81; O 8.11 1.53 1.45; C -2.38 7.61 3.35; O -2.82 8.03 2.09"}}, {"copies": 12, "per_nm²": 11.8, "each_further_copy_eV": {"rev-vdW-DF2": 2.92, "r²SCAN+rVV10": 2.73, "optB88-vdW": 2.86, "RPBE": 4.23, "range": "1.50 eV, 47% of their mean size (0.19 eV without RPBE)", "signs": "agree"}, "mean_of_all_copies_eV": {"rev-vdW-DF2": 1.18, "r²SCAN+rVV10": 1.12, "optB88-vdW": 1.09, "RPBE": 2.3}, "in_rev-vdW-DF2": {"copies_by_their_bonds": {"O to 3 Ru": 6, "O to 1 Ru": 4, "O to 2 Ru": 2}, "bonds_to_the_slab_Å": {"O–Ru": "2.04 to 2.24"}, "to_the_nearest_other_copy_Å": "2.74 to 3.02", "mean_bader_charge_e": -0.5, "work_function_eV": 3.48, "largest_move_of_a_slab_atom_Å": 0.17, "the_last_copy_is_bonded": "O to 1 Ru", "the_last_copy's_wavenumbers_cm-1": "165 228 278 342 350 374 1028 1077 1126 1404 1456 1460 2804 2857 3066", "structure_Å": "C -1.40 7.11 2.95; O -1.37 7.06 1.53; C 6.76 2.35 3.01; O 6.79 2.32 1.58; C -1.42 3.78 2.63; O -1.35 3.90 1.21; C 4.07 3.83 2.65; O 4.08 3.89 1.23; C -4.04 8.96 2.51; O -4.12 7.84 1.64; C 9.54 0.67 3.71; O 9.42 0.82 2.33; C 4.05 0.67 3.72; O 4.17 0.80 2.34; C 1.29 5.63 3.44; O 0.98 5.38 2.11; C 1.41 8.78 2.55; O 1.35 8.59 1.14; C 1.36 2.41 2.94; O 1.37 2.31 1.52; C 4.09 7.11 2.92; O 3.43 6.69 1.74; C 6.78 5.66 3.40; O 6.77 5.13 2.11"}}], "denser_layers": "With 13 copies PET-MAD's relaxations left no such layer: a copy rose out of contact with the slab (24 starts); two copies came within bonding distance (8 starts). DFT didn't try that count. So the last row is where the search ended, and a real layer may saturate before or after it.", "whether_the_methods_agree_on_further_copies": {"margin_eV": 0.05, "on_each_member's_sign": {"agree": 10, "disagree": 0}, "on_each_pair's_order": {"agree": 42, "disagree": 0, "too_close_to_tell": 3}}, "run_times": ["a search for a fragment's layers with the learned potential PET-MAD (144 atoms): 3,464 s on 16 vCPUs (AMD EPYC).", "anneals by molecular dynamics, and relaxations with a learned potential, and not DFT, 10 runs (69 to 124 atoms): 108 to 147 s each on one shared H100.", "relaxations with a learned potential, and not DFT, 10 runs (69 to 124 atoms): 1 to 3 s each on one shared H100.", "rev-vdW-DF2 relaxation of a slab in our DFT code, 42 runs (64 to 124 atoms): 28 to 267 s each on 16 vCPUs (AMD EPYC).", "rev-vdW-DF2 single point on a slab in our DFT code, with a search for lower electronic states, 12 runs (64 to 124 atoms): 18 to 354 s each on 16 vCPUs (AMD EPYC).", "r²SCAN+rVV10 single point on a slab in our DFT code, with a search for lower electronic states, 11 runs (64 to 124 atoms): 115 to 219 s each on 16 vCPUs (AMD EPYC).", "optB88-vdW single point on a slab in our DFT code, with a search for lower electronic states, 11 runs (64 to 124 atoms): 35 to 71 s each on 16 vCPUs (AMD EPYC).", "RPBE single point on a slab in our DFT code, with a search for lower electronic states, 11 runs (64 to 124 atoms): 31 to 48 s each on 16 vCPUs (AMD EPYC).", "rev-vdW-DF2 force constants of an adsorbate by finite differences in our DFT code, 10 runs (69 to 124 atoms): 375 to 579 s each on 16 vCPUs (AMD EPYC)."]}